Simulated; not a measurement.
{"formula": "NaSr2AcF8", "space_group": "Pmmm", "property": "relaxed structure and formation energy", "method": {"name": "r²SCAN", "program": "dft", "known_error": "On oxides and halides in our tests, it missed measured formation enthalpies by 0.07 eV per atom and volumes by 1% on average."}, "notes": ["A learned potential took the relaxation's first steps, and DFT finished it. No distortion of lower symmetry was looked for, except any that an order of spins or orbitals brings, so the crystal may be unstable against one.", "The values with spin–orbit coupling rest on a further run, with no atom moved. All the others leave it out.", "The hull is built from a list of measured and predicted phases of these elements, in the same method. Most of those were relaxed by a learned potential and then loosely by DFT, which in a few left the potential's cell as it was.", "A label such as F1 counts that element's sites, in the structure's order.", "The formation energy is relative to bcc Na, fcc Sr (ferromagnetic in r²SCAN, unlike the real metal; the moments lower that metal by about 8 meV per Sr atom), fcc Ac and F₂ molecules.", "Our list of phases has no other structure of this formula, so none was compared.", "Actinium has no stable isotope, so this crystal is radioactive.", "The gap of a halide in r²SCAN is typically 25 to 35% too narrow, by our tests."], "structure": {"cell": {"a": 4.152, "b": 5.796, "c": 8.232}, "sites": [["Na", "1a", 0, 0, 0], ["Sr", "2t", 0.5, 0.5, 0.2286], ["Ac", "1c", 0, 0, 0.5], ["F", "2o", 0.5, 0.2492, 0], ["F", "2p", 0.5, 0.249, 0.5], ["F", "4u", 0, 0.2555, 0.2611]], "relaxed_in": "r²SCAN", "before_relaxation": {"source": "a calculated one from the Alexandria database", "space_group": "Pmmm", "cell": {"a": 4.192, "b": 5.86, "c": 8.345}, "sites": [["Na", "1a", 0, 0, 0], ["Sr", "2t", 0.5, 0.5, 0.2288], ["Ac", "1c", 0, 0, 0.5], ["F", "2o", 0.5, 0.2516, 0], ["F", "2p", 0.5, 0.2454, 0.5], ["F", "4u", 0, 0.255, 0.2636]]}}, "values": {"formation_energy_eV_per_atom": -4.068, "energy_above_hull_meV_per_atom": 70, "cohesive_energy_eV_per_atom": 5.34, "band_gap_eV": 6.5, "gap_is_direct": false, "least_direct_gap_eV": 6.52, "density_g_per_cm3": 4.84, "volume_Å3_per_atom": 16.51, "magnetic_order": "none", "formation_energy_with_spin_orbit_eV_per_atom": -4.067, "band_gap_with_spin_orbit_eV": 6.5, "least_direct_gap_with_spin_orbit_eV": 6.52, "dimensions_of_bonding": 3, "is_polar": false, "nearest_neighbours_Å": {"Sr–F": 2.38, "Ac–F": 2.46, "Na–F": 2.53}, "neighbours": {"Na": "8 F (4 at 2.53 and 4 at 2.61 Å) [NaF₈ cube]", "Sr": "8 F (2 at 2.38, 4 at 2.53 and 2 at 2.67 Å) [SrF₈ cube]", "Ac": "8 F (4 at 2.46 and 4 at 2.53 Å) [AcF₈ cube]", "F1": "2 Sr at 2.38 Å and 2 Na at 2.53 Å", "F2": "2 Ac at 2.53 Å and 2 Sr at 2.67 Å", "F3": "1 Ac at 2.46 Å, 2 Sr at 2.53 Å and 1 Na at 2.61 Å"}, "shortest_distances_of_other_pairs_Å": {"Sr–Sr": 3.76}, "lowest_mixture_of_other_formulas": [{"formula": "SrF2", "space_group": "Fm-3m", "share_of_atoms": 0.5, "formation_energy_eV_per_atom": -4.24, "structure_is_from": "the Materials Project"}, {"formula": "AcF3", "space_group": "P6_3cm", "share_of_atoms": 0.333, "formation_energy_eV_per_atom": -4.577, "structure_is_by_analogy": true}, {"formula": "NaF", "space_group": "Fm-3m", "share_of_atoms": 0.167, "formation_energy_eV_per_atom": -2.951, "structure_is_from": "the Materials Project"}], "energy_above_that_mixture_meV_per_atom": 70}, "notes_on_the_results": {"notes": ["Through its 8 F, Na shares edges with 2 Na, 8 Sr and 2 Ac. Through its 8 F, Sr shares edges with 4 Na, 4 Sr and 4 Ac. Through its 8 F, Ac shares edges with 2 Na, 8 Sr and 2 Ac.", "No moments survive from a start with parallel spins.", "The band gap is indirect, from the zone-boundary point k = (0.5, 0, 0.5) to Γ. The least direct gap lies at Γ. Here k is in the reciprocal axes of the conventional cell."]}, "run_times": {"relaxation_and_ground_state": ["The learned potential PET-MAD, first guess at the structure, which DFT may not use (12 atoms): 8 s on 4 vCPUs (AMD EPYC).", "r²SCAN single point, 3 runs (12 atoms): from 9 s (36 k-points) to 30 s (48 k-points, spin-polarised) on 4 vCPUs (Intel Xeon), summing to 66 s.", "r²SCAN relaxation (12 atoms, 48 k-points, 6 steps): 59 s on 4 vCPUs (Intel Xeon).", "r²SCAN single point with band energies, 2 runs (12 atoms, 48 k-points): 16 s (bands at 15 k-points) and 35 s (bands at 88 k-points) on 4 vCPUs (Intel Xeon).", "r²SCAN+SOC single point with band energies (12 atoms, 36 k-points, bands at 13 k-points): 19 s on 16 vCPUs (Intel Xeon).", "Together these used 17 vCPU-minutes."]}}